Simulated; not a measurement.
{"formula": "Te2O5", "space_group": "P2_1", "property": "infrared spectrum", "method": {"name": "r²SCAN, from the harmonic vibrations at Γ and the Born charges", "program": "dft", "known_error": "In our tests of r²SCAN on 200 measured infrared and Raman lines of 41 crystals, half of the frequencies were within 1.6% and nine in ten within 7%, soft ones worst, but no intensity was compared with a measurement."}, "notes": ["By symmetry, the optical modes are 20A + 19B, seen in both Raman and infrared spectra.", "The lines are at their harmonic, transverse frequencies. Stability away from Γ wasn't calculated. Only some are described one by one, mostly the strongest. Intensities are areas, averaged over directions and for a mole of the formula as it's written. A relative one has the largest as 100. Brackets give the direction of the field that is absorbed. Only the main shares of the kinetic energy are given. A line with no motion named may still stretch bonds.", "The values leave out spin–orbit coupling.", "The remaining notes are on the crystal's structure and ground state.", "The gap in r²SCAN is typically 20 to 30% too narrow, by our tests."], "caution": "Some of these results are doubtful; see the notes after them.", "structure": {"cell": {"a": 5.411, "b": 4.73, "c": 8.028, "beta": 103.82}, "sites": [["Te", "2a", 0.1379, 0, 0.3785], ["Te", "2a", 0.2562, 0.3864, 0.0106], ["O", "2a", 0.0335, 0.6474, 0.0966], ["O", "2a", 0.1222, 0.347, 0.4884], ["O", "2a", 0.1676, 0.5795, 0.7931], ["O", "2a", 0.333, 0.2075, 0.2237], ["O", "2a", 0.4694, 0.1466, 0.9084]], "relaxed_in": "r²SCAN", "starting_structure": "a measured one from the Crystallography Open Database"}, "values": {"infrared_active_lines": 39, "strongest_line_cm-1": 660, "its_intensity_km_per_mol": 1075, "total_intensity_km_per_mol": 6720, "highest_polar_longitudinal_frequency_cm-1": 827, "lines": [{"frequency_cm-1": 60, "symmetry": "A (∥ b)", "relative_intensity": 0, "raman_active": true, "kinetic_energy": "Te 63%, O 37%"}, {"frequency_cm-1": 266, "symmetry": "A (∥ b)", "relative_intensity": 40, "raman_active": true, "kinetic_energy": "O 87%"}, {"frequency_cm-1": 347, "symmetry": "B (⊥ b)", "relative_intensity": 29, "raman_active": true, "kinetic_energy": "O 87%"}, {"frequency_cm-1": 397, "symmetry": "B (⊥ b)", "relative_intensity": 49, "raman_active": true, "kinetic_energy": "O 91%"}, {"frequency_cm-1": 508, "symmetry": "B (⊥ b)", "relative_intensity": 29, "raman_active": true, "kinetic_energy": "O 70%, Te 30%"}, {"frequency_cm-1": 653, "symmetry": "A (∥ b)", "relative_intensity": 85, "raman_active": true, "kinetic_energy": "O 91%", "motion": "stretches Te–O"}, {"frequency_cm-1": 660, "symmetry": "B (⊥ b)", "relative_intensity": 100, "raman_active": true, "kinetic_energy": "O 94%", "motion": "stretches Te–O"}, {"frequency_cm-1": 673, "symmetry": "B (⊥ b)", "relative_intensity": 70, "raman_active": true, "kinetic_energy": "O 95%", "motion": "stretches Te–O"}, {"frequency_cm-1": 727, "symmetry": "A (∥ b)", "relative_intensity": 27, "raman_active": true, "kinetic_energy": "O 95%", "motion": "stretches Te–O"}, {"frequency_cm-1": 817, "symmetry": "B (⊥ b)", "relative_intensity": 3, "raman_active": true, "kinetic_energy": "O 95%", "motion": "stretches Te–O"}], "all_absorbing_lines_cm-1": [60, 92, 108, 136, 166, 179, 186, 186, 201, 217, 223, 255, 261, 266, 277, 292, 308, 317, 347, 373, 389, 397, 408, 433, 446, 457, 508, 528, 543, 619, 640, 653, 660, 673, 681, 727, 779, 804, 817], "their_relative_intensities": [1, 0, 4, 3, 23, 0, 7, 1, 2, 9, 19, 21, 1, 40, 19, 4, 6, 12, 29, 0, 6, 49, 0, 2, 7, 0, 29, 2, 10, 1, 15, 85, 100, 70, 14, 27, 0, 5, 3]}, "ground_state": {"method": "r²SCAN", "program": "dft", "energy_above_hull_meV_per_atom": 0, "magnetic_order": "none"}, "notes_on_the_results": {"notes": ["The second strongest line, at 653 cm⁻¹, is 85% as strong as the strongest, so a small error could make them change places.", "The Born charges, as means over directions and each element's atoms, are 5.16 for Te and −2.06 for O."]}, "run_times": {"this_property": ["r²SCAN DFPT Γ-point phonons, permittivity and Born charges with their ground state (14 atoms, 80 k-points, 96-point k-mesh for the field's response in a reduced basis): 4.8 min on 16 vCPUs (AMD EPYC)."]}}